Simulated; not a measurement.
{"material": "amorphous SiO₂/largely crystalline HfO₂ with an oxide layer of 50% Ac and 50% Zr", "family": "dipole layers between amorphous silica and largely crystalline hafnia", "design": {"dopant": "Zr", "codopant": "Ac", "share": 50}, "added_cations_1e14_per_cm2": {"Ac": 3.63, "Zr": 3.63}, "method": "Learned potentials made this structure. NEP89 quenched the two films, and PET-MAD relaxed them, and then, with every mass set to 25 u, melted the middle of the stack at 5000 K, held it at 3200 K for 4.5 ps, cooled it to 1400 K in 9 ps and then to 100 K, and relaxed it. r²SCAN at 500 eV (PAW, Γ point, dipole correction) then relaxed it for up to 12 steps, towards 0.12 eV/Å. Atoms tagged 0 stayed where the potentials put them, and those tagged 2 moved as one body. The undoped stacks' and crystalline oxides' values were calculated beforehand in the DFT code, with the same PAW files. A threshold shift is the vacuum step of a blank, which is the same stack with a layer of HfO₂, less this stack's.", "check_against_measurements": "This method missed its check: for six elements, differences between mean shifts were 0.32 V off, where 0.25 was allowed and predicting no change gives 0.44. That supports a large change's direction, and not its size. The other quantities are unchecked. No measured shift was compared for Ac. No measured shift was compared for Zr.", "limits": "There is no silicon channel, gate metal or fixed charge, and the layer was put at the interface by hand. The potentials have no explicit long-range electrostatics. PET-MAD's energies favour large dipoles more than r²SCAN's do, so it probably exaggerates differences between layers. The slab's free faces can set its gap. The melt's height is fixed by an assumed volume for each oxide, which the added thickness mostly repeats.", "note": "This is one small glass. Its step scatters from glass to glass by 0.6 to 1.2 V, depending on the layer, so only the mean of many is a prediction. A state's shares are as the DFT code divides it among the atoms, and another division would give other shares.", "zero_of_the_shifts": "The blank only adds HfO₂ to HfO₂, which should shift nothing, yet its vacuum step lies 0.26 ± 0.05 V from that of the stack with no layer, for an unknown cause. So the zero of these shifts is unsure by about that much, and those from the blank were mostly more negative than the measured ones.", "threshold_shift_of_all_cells_V": {"mean": -0.488, "standard_error": 0.071, "cells": 126, "mean_from_the_stack_with_no_layer": -0.225}, "r2SCAN": {"vacuum_step_hafnia_less_silica_eV": -3.327, "slab_gap_eV": 2.856, "highest_filled_state_shares": {"Si": 0.03, "O": 0.95, "Hf": 0.0, "Ac": 0.02, "Zr": 0.0}, "lowest_empty_state_shares": {"Si": 0.0, "O": 0.39, "Hf": 0.61, "Ac": 0.0, "Zr": 0.0}, "threshold_shift_V": 1.475, "largest_force_left_eV_per_angstrom": 0.061, "dopants": {"Ac": {"effective_coordination_number": 5.28, "oxygen_bond_angstrom": 2.51, "share_of_its_oxygens_on_Si": 0.47, "share_of_its_oxygens_on_Hf": 0.26}, "Zr": {"effective_coordination_number": 4.65, "oxygen_bond_angstrom": 2.063, "share_of_its_oxygens_on_Si": 0.22, "share_of_its_oxygens_on_Hf": 0.44}}, "Si_O_Si_bridges": 44, "oxygens_on_one_Si": 8, "O_O_bonds": 0}, "structure_from_the_learned_potentials": {"cell_angstrom": [10.5, 10.5, 29.0], "elements": "Si Si Si O O O O O Si O O O O O O O O O Si O Si O O O Si O O O O O Si O Si O O Si Si O Si Si Si O O O Si O O O Si O O Si O Si Si O O O O O O O O Si O O O Si Si O Si Si Hf O O Hf Hf O Hf O O O O O O Hf O Hf O Hf Hf O O Hf Hf O O O O Hf O O Hf O O O O Hf Hf Hf O Hf O O O O O Hf O O O O O Hf O Hf Hf O Hf O O O Hf O Hf O O O O O Hf O O O Ac O O Ac Ac O Zr Zr Zr O O O O O O Ac O O O O O Zr", "tags": "1010001100100101101101001010101101011000111101100110110100011001010110001221222122211212222212121222111211211122111121211121212211112222212111211111111111111111111111", "positions_angstrom": [[6.362, 9.123, 10.277], [5.356, 6.507, 5.708], [5.656, 1.37, 8.979], [4.18, 5.397, 5.547], [1.628, 4.806, 5.475], [1.114, 8.47, 7.642], [5.097, 1.852, 10.43], [3.55, 3.271, 11.894], [8.049, 5.33, 5.919], [6.78, 2.412, 8.372], [7.695, 3.356, 11.882], [6.089, 2.103, 5.856], [2.906, 4.525, 7.771], [1.791, 1.839, 13.16], [0.042, 10.028, 5.843], [9.777, 8.366, 16.411], [7.132, 4.118, 14.45], [6.75, 5.894, 5.114], [2.905, 5.598, 9.006], [5.472, 9.3, 11.647], [1.043, 8.726, 6.049], [5.553, 7.922, 9.573], [2.514, 9.02, 5.49], [9.442, 9.755, 8.176], [0.223, 1.963, 9.339], [4.476, 9.098, 7.394], [2.746, 8.818, 11.796], [7.927, 3.803, 6.428], [7.776, 0.686, 11.842], [8.487, 1.21, 6.625], [0.337, 4.76, 10.247], [1.096, 1.21, 10.517], [0.017, 8.71, 8.799], [9.886, 2.015, 12.452], [3.513, 2.834, 5.834], [0.785, 1.236, 12.12], [8.56, 2.016, 11.475], [0.571, 7.324, 5.389], [4.574, 1.642, 6.207], [4.758, 7.742, 8.228], [4.522, 1.982, 11.932], [9.18, 2.003, 9.937], [6.283, 10.407, 9.276], [3.962, 0.583, 12.567], [0.358, 5.767, 5.828], [0.83, 3.441, 9.436], [0.803, 9.128, 10.113], [5.62, 6.753, 7.29], [9.351, 6.058, 8.354], [1.496, 5.82, 9.782], [9.34, 5.032, 9.605], [4.083, 9.208, 5.813], [3.996, 5.167, 10.153], [3.983, 4.844, 11.747], [9.804, 0.37, 7.047], [9.619, 7.438, 9.1], [4.896, 7.964, 5.088], [0.142, 5.61, 7.449], [4.504, 1.344, 7.812], [7.78, 8.633, 10.757], [5.514, 4.882, 12.448], [0.369, 1.413, 7.752], [4.37, 0.25, 5.389], [6.56, 3.72, 12.99], [9.456, 5.36, 5.093], [3.073, 5.857, 12.602], [3.315, 7.041, 8.394], [1.125, 8.815, 11.654], [4.091, 9.427, 12.453], [8.207, 6.273, 7.24], [3.06, 4.377, 6.148], [7.349, 2.369, 6.836], [6.411, 7.193, 18.114], [9.934, 5.25, 23.855], [6.437, 8.057, 23.911], [8.111, 9.97, 19.889], [1.188, 9.208, 23.48], [9.936, 10.5, 23.856], [8.185, 3.957, 23.484], [4.64, 0.747, 18.228], [1.186, 7.738, 22.089], [1.184, 5.214, 21.897], [2.935, 5.25, 23.851], [1.136, 1.539, 18.233], [8.385, 0.769, 18.262], [2.936, 1.374, 22.381], [0.303, 4.733, 11.852], [8.188, 9.207, 23.484], [6.433, 2.807, 23.912], [6.435, 1.371, 22.386], [1.185, 3.958, 23.479], [8.183, 2.486, 22.098], [5.037, 3.29, 18.806], [2.937, 6.624, 22.381], [8.386, 5.018, 19.77], [4.694, 10.463, 21.898], [9.936, 9.069, 19.84], [2.937, 8.06, 23.906], [4.691, 5.214, 21.899], [4.686, 3.958, 23.482], [2.658, 3.956, 19.378], [1.516, 7.633, 14.449], [1.177, 10.423, 19.732], [8.187, 7.737, 22.095], [2.927, 9.108, 19.917], [8.567, 6.068, 18.053], [8.185, 5.211, 21.901], [2.958, 7.732, 18.416], [9.954, 7.733, 18.292], [3.177, 2.229, 18.384], [4.688, 7.738, 22.093], [9.934, 1.372, 22.384], [6.693, 1.219, 16.48], [7.807, 3.302, 18.914], [2.882, 1.13, 20.218], [6.453, 5.913, 19.864], [8.185, 10.462, 21.902], [6.448, 1.884, 18.314], [6.435, 5.248, 23.858], [1.204, 9.104, 18.05], [2.988, 8.085, 16.485], [2.947, 6.372, 20.26], [1.184, 10.463, 21.897], [9.731, 2.347, 18.418], [9.939, 8.059, 23.907], [4.798, 9.955, 19.843], [4.69, 9.208, 23.482], [1.184, 2.487, 22.09], [1.18, 5.255, 19.822], [6.623, 6.317, 16.362], [6.466, 0.959, 20.153], [9.909, 6.394, 20.26], [6.437, 6.621, 22.385], [4.686, 2.488, 22.092], [9.935, 6.623, 22.383], [6.436, 10.498, 23.86], [2.937, 0.0, 23.85], [9.459, 3.446, 16.707], [2.934, 2.81, 23.905], [4.413, 6.132, 18.118], [4.486, 4.994, 19.716], [6.475, 8.87, 20.255], [9.936, 2.809, 23.909], [7.901, 8.692, 18.103], [1.159, 2.457, 15.24], [5.617, 2.353, 13.129], [0.501, 10.124, 12.483], [4.697, 0.457, 15.276], [3.754, 6.528, 14.835], [4.92, 8.583, 18.252], [8.352, 10.083, 16.346], [1.238, 9.087, 15.809], [0.728, 5.918, 13.455], [9.971, 1.134, 20.251], [7.212, 9.574, 14.879], [4.326, 8.839, 13.933], [1.165, 6.5, 18.252], [2.316, 0.163, 15.456], [9.49, 5.802, 14.621], [8.481, 9.21, 12.805], [3.302, 2.498, 16.469], [10.016, 0.327, 15.629], [1.806, 4.854, 14.758], [10.188, 3.908, 19.612], [0.218, 7.609, 12.187], [8.261, 5.035, 15.85]]}, "structure_after_r2SCAN": {"cell_angstrom": [10.5, 10.5, 29.0], "elements": "Si Si Si O O O O O Si O O O O O O O O O Si O Si O O O Si O O O O O Si O Si O O Si Si O Si Si Si O O O Si O O O Si O O Si O Si Si O O O O O O O O Si O O O Si Si O Si Si Hf O O Hf Hf O Hf O O O O O O Hf O Hf O Hf Hf O O Hf Hf O O O O Hf O O Hf O O O O Hf Hf Hf O Hf O O O O O Hf O O O O O Hf O Hf Hf O Hf O O O Hf O Hf O O O O O Hf O O O Ac O O Ac Ac O Zr Zr Zr O O O O O O Ac O O O O O Zr", "tags": "1010001100100101101101001010101101011000111101100110110100011001010110001221222122211212222212121222111211211122111121211121212211112222212111211111111111111111111111", "positions_angstrom": [[6.417, 9.138, 10.201], [5.356, 6.507, 5.708], [5.668, 1.368, 8.955], [4.18, 5.397, 5.547], [1.628, 4.806, 5.475], [1.114, 8.47, 7.642], [5.134, 1.865, 10.405], [3.645, 3.337, 11.878], [8.049, 5.33, 5.919], [6.78, 2.412, 8.372], [7.76, 3.38, 11.782], [6.089, 2.103, 5.856], [2.906, 4.525, 7.771], [1.864, 1.919, 13.029], [0.042, 10.028, 5.843], [10.06, 8.524, 16.273], [7.298, 4.227, 14.326], [6.75, 5.894, 5.114], [2.928, 5.595, 8.991], [5.584, 9.365, 11.589], [1.043, 8.726, 6.049], [5.546, 7.934, 9.575], [2.514, 9.02, 5.49], [9.442, 9.755, 8.176], [0.242, 1.968, 9.314], [4.476, 9.098, 7.394], [2.876, 8.906, 11.672], [7.927, 3.803, 6.428], [7.755, 0.7, 11.802], [8.487, 1.21, 6.625], [0.364, 4.763, 10.238], [1.126, 1.207, 10.469], [0.017, 8.71, 8.799], [9.901, 1.962, 12.399], [3.513, 2.834, 5.834], [0.829, 1.256, 12.067], [8.58, 1.996, 11.419], [0.571, 7.324, 5.389], [4.574, 1.642, 6.207], [4.758, 7.742, 8.228], [4.598, 2.038, 11.906], [9.2, 1.98, 9.891], [6.315, 10.412, 9.202], [4.07, 0.638, 12.554], [0.358, 5.767, 5.828], [0.844, 3.444, 9.429], [0.826, 9.181, 10.08], [5.62, 6.753, 7.29], [9.351, 6.058, 8.354], [1.538, 5.811, 9.792], [9.361, 5.037, 9.613], [4.083, 9.208, 5.813], [4.078, 5.17, 10.082], [4.079, 4.896, 11.672], [9.804, 0.37, 7.047], [9.65, 7.425, 9.11], [4.896, 7.964, 5.088], [0.142, 5.61, 7.449], [4.504, 1.344, 7.812], [7.848, 8.636, 10.625], [5.608, 4.96, 12.383], [0.369, 1.413, 7.752], [4.37, 0.25, 5.389], [6.664, 3.79, 12.898], [9.456, 5.36, 5.093], [3.154, 5.926, 12.494], [3.315, 7.041, 8.394], [1.257, 8.87, 11.588], [4.205, 9.49, 12.381], [8.207, 6.273, 7.24], [3.06, 4.377, 6.148], [7.349, 2.369, 6.836], [6.705, 7.363, 17.936], [10.242, 5.407, 23.681], [6.745, 8.214, 23.736], [8.406, 10.137, 19.717], [1.496, 9.365, 23.305], [10.244, 10.656, 23.682], [8.493, 4.114, 23.31], [4.963, 0.93, 18.054], [1.494, 7.895, 21.915], [1.492, 5.37, 21.723], [3.243, 5.407, 23.676], [1.437, 1.726, 18.077], [8.684, 0.945, 18.121], [3.244, 1.531, 22.206], [0.362, 4.74, 11.849], [8.496, 9.364, 23.31], [6.741, 2.964, 23.737], [6.743, 1.528, 22.212], [1.493, 4.115, 23.304], [8.491, 2.643, 21.923], [5.346, 3.486, 18.634], [3.245, 6.781, 22.206], [8.693, 5.204, 19.586], [5.002, 10.62, 21.724], [10.232, 9.25, 19.686], [3.245, 8.217, 23.732], [4.999, 5.371, 21.725], [4.994, 4.114, 23.307], [2.962, 4.148, 19.185], [1.731, 7.762, 14.306], [1.477, 10.603, 19.538], [8.494, 7.894, 21.92], [3.22, 9.296, 19.75], [8.847, 6.254, 17.898], [8.493, 5.367, 21.726], [3.248, 7.924, 18.23], [10.259, 7.915, 18.121], [3.498, 2.416, 18.203], [4.996, 7.895, 21.918], [10.242, 1.528, 22.209], [7.043, 1.446, 16.327], [8.107, 3.478, 18.789], [3.201, 1.302, 20.061], [6.751, 6.101, 19.71], [8.493, 10.618, 21.727], [6.754, 2.077, 18.149], [6.743, 5.405, 23.684], [1.488, 9.29, 17.898], [3.235, 8.235, 16.327], [3.246, 6.55, 20.102], [1.492, 10.62, 21.722], [10.023, 2.525, 18.258], [10.247, 8.216, 23.733], [5.088, 10.138, 19.659], [4.997, 9.365, 23.307], [1.492, 2.644, 21.915], [1.488, 5.43, 19.639], [6.892, 6.466, 16.218], [6.771, 1.14, 20.0], [10.218, 6.569, 20.105], [6.745, 6.778, 22.21], [4.994, 2.645, 21.917], [10.243, 6.779, 22.208], [6.744, 10.655, 23.685], [3.245, 0.157, 23.675], [9.721, 3.591, 16.571], [3.242, 2.967, 23.73], [4.706, 6.315, 17.942], [4.782, 5.181, 19.523], [6.763, 9.059, 20.116], [10.244, 2.966, 23.734], [8.186, 8.868, 17.968], [1.418, 2.582, 15.146], [5.706, 2.439, 13.097], [0.638, 10.138, 12.473], [5.023, 0.549, 15.133], [3.957, 6.568, 14.726], [5.216, 8.764, 18.098], [8.629, 10.274, 16.207], [1.506, 9.259, 15.599], [0.935, 6.008, 13.335], [10.273, 1.31, 20.102], [7.428, 9.682, 14.834], [4.47, 8.894, 13.848], [1.461, 6.675, 18.09], [2.62, 0.322, 15.36], [9.66, 5.963, 14.483], [8.604, 9.183, 12.666], [3.63, 2.7, 16.326], [10.299, 0.461, 15.485], [1.977, 5.004, 14.717], [10.496, 4.098, 19.423], [0.373, 7.636, 12.1], [8.476, 5.143, 15.683]]}, "run_times": ["melt and quench of 2 cells with the learned potential PET-MAD, 64 runs (166 atoms): 3,029 to 5,940 s each on 4 vCPUs (AMD EPYC, Intel Xeon).", "r²SCAN relaxation, 128 runs (166 atoms): 300 to 3,095 s each on 16 vCPUs (AMD EPYC, Intel Xeon).", "HSE06 single point, 4 runs (166 atoms): 790 to 1,558 s each on 16 vCPUs (AMD EPYC, Intel Xeon)."]}